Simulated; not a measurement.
{"property": "hyperfine couplings of a paramagnetic defect, as ESR and ENDOR would see them", "host": "β-Si₃N₄", "formula": "Si3N4", "defect": "an interstitial Fe", "symbol": "Fe_i", "charge": -2, "spin_S": "1", "method": "Every coupling is calculated by DFT, and not measured, in the plane-wave PAW program VASP 6.6.1 (a patched build), with the tensors as in Szász, Hornos, Marsman and Gali (Phys. Rev. B 88, 075202). Each is under its method's name: the screened hybrid HSE06; DD-PBE0, an unscreened hybrid with a share of 1/ε∞ = 0.248 of exact exchange (with ε∞ from r²SCAN in our DFT code); the meta-GGA r²SCAN; or the GGA PBEsol. With less exact exchange a trapped carrier tends to spread further. The cell has 168 sites, on r²SCAN's lattice from our DFT code, with the Γ point alone, a cutoff of 400 eV and the PAW files Fe_pv, N and Si_GW. The starting structure and the spin came from an earlier search over sites, shapes and spins, in r²SCAN and HSE06 in our DFT code. HSE06 relaxed it at that spin, aiming at forces under 0.05 eV/Å. Each method was then made self-consistent at that one structure and spin, from HSE06's orbitals. The contact term includes VASP's perturbative term for the core's polarisation at Fe and N, which VASP finds with a GGA's potential in every method. It leaves out the frozen core's polarisation at Si. No zero-field splitting is given, since this method can't give one for spins on heavier atoms or on separate anions. The calculation is scalar-relativistic, with no spin–orbit coupling, and so has no g shift and no orbital term. It has no vibrations either. Nuclear spins, moments and abundances are from EasySpin's table, after Stone (IAEA INDC(NDS)-0658 and 0650).", "lab_check": "For transition-metal guests' own nuclei, the method missed its check against 28 measured couplings: HSE06's median error in a coupling's size was 39%, with 8 within 30%. DD-PBE0's was 39%, r²SCAN's 51% and PBEsol's 48%. Even the 16 d³ and d⁵ ions of V to Fe, which have little orbital moment, were all too small in size in HSE06, by 30 to 57%. The 5 d⁷ and d⁸ ions of Co, Ni and Cu, whose orbital term is left out, were all too large, by 15 to 216%. For nuclei other than transition-metal guests' own, the method passed its check against 73 measured couplings of 45 centres: HSE06's median error in a coupling's size was 7%, with 65 within 30%. DD-PBE0's was 7%, r²SCAN's 10% and PBEsol's 19%. HSE06's median error in 16 measured quadrupole couplings' sizes was 8%, and 58 of 71 centres had the point group of their source's model. Signs weren't checked, and many of the measured values were read from abstracts or from others' tables. Another 8 measured centres have no finished calculation.", "known_error": "In tests in HSE06 on a few centres, the largest coupling of the atom with the most spin changed by up to 7% in a cell twice as large (5 centres, in SiC, AlN, Si₃N₄ and HfO₂), by up to 3% with a higher cutoff and finer grids (9 centres), and by under 1% when relaxed further (10). In the first two of those tests, weaker couplings changed by up to 11% and 6%. All of those were at the Γ point. For five more centres in smaller cells of InGaZnO₄, In₂O₃ and ZnO, three of them at a mean-value point, the higher cutoff and finer grids changed none by over 4%. In narrower gaps the spin reaches further, and the errors are larger: for Se⁺ in Si, in PBEsol, 512 sites on a mesh changed the nearest Si's coupling by about 20%, and a weaker one by over a factor of two. Each PAW file was tested on a few small radicals or free ions, against all-electron X2C in PySCF in the same functional, with the coupling's operator by our own code. Each isotope below has VASP's error in a for the worst test with s-like spin, and for the worst with pure p or d spin, whose a comes from polarisation alone, where there was such a test. Those errors are percentages of the all-electron HSE06 value, and a positive one lies on the side away from zero. With p or d spin, much of r²SCAN's and PBEsol's difference from HSE06 in a is this error in the core's treatment, so b and the atoms' spins compare the functionals more fairly. The field gradients weren't tested in that way. Quadrupole couplings of B, Zn, Ga, Ge and In may be somewhat off. Searching 47 defects again, with three times the random moves, found a state that was over 0.1 eV lower at 5 of their 154 stable charges (3%), all in oxides.", "definitions": "Couplings are for H = S·A·I, with the state's whole spin S, and include the sign of the isotope's magnetic moment. The isotropic part a is the contact term. The axial part b is half of the dipolar principal value of largest size, so an axial tensor has a + 2b along its axis and a − b across it. At g = 2, 28.0 MHz splits a line by 1 mT. Vzz is the electric field gradient's principal value of largest size, and η is |Vxx − Vyy|/|Vzz|. In the methods other than HSE06, b and Vzz are from the principal values whose axes lie nearest to HSE06's. An atom's spin is the net spin, in electrons, of all the space that is nearer to it than to any other atom, so a vacancy's is shared among its neighbours. The parts by angular momentum are those within its PAW sphere, which misses much of a diffuse orbital and can take in some of a neighbour's. Places are in Å from the defect's middle. They and the axes are in the Cartesian frame of the primitive cell below. A small v is a vacancy.", "notes": ["Spin lies in the d shell of Fe. Except in high-spin d⁵ and octahedral d³, the missing orbital term can change its couplings by up to a factor of three, or even their sign."], "structure_in_HSE06": {"in_words": "One Fe lies between the sites, with 4 Si at 2.29 to 2.42 Å and 4 N at 2.37 to 2.78 Å. Of the host's other atoms, these have drawn together: N–Si from 3.11 to 1.88 Å.", "atoms_as_element_x_y_z_spin": ["Fe 0.00 0.00 0.00 2.43", "Si -1.81 0.56 -1.28 -0.11", "Si -1.81 0.56 1.28 -0.11", "Si 0.36 2.32 0.00 -0.02", "N -0.41 1.81 -1.47 0.00", "N -0.41 1.81 1.47 0.00", "Si -1.57 -1.84 0.00 -0.07", "N -2.74 -0.47 0.00 -0.09"]}, "spin_on_all_atoms_by_element": {"HSE06": {"Fe": 2.43, "N": -0.09, "Si": -0.34}, "DD-PBE0": {"Fe": 2.43, "N": -0.09, "Si": -0.34}, "r²SCAN": {"Fe": 2.26, "N": -0.01, "Si": -0.25}, "PBEsol": {"Fe": 2.1, "N": 0.08, "Si": -0.17}}, "isotopes": {"⁵⁷Fe": {"I": "1/2", "γ/2π_MHz/T": 1.379, "natural_abundance_percent": 2.119, "tests_on_radicals": {"with pure d spin": {"all_electron_a_in_HSE06_MHz": -40.0, "VASP's_error_percent": {"HSE06": -3, "r²SCAN": 23, "PBEsol": 2}}}}, "²⁹Si": {"I": "1/2", "γ/2π_MHz/T": -8.465, "natural_abundance_percent": 4.6832, "tests_on_radicals": {"with s-like spin": {"all_electron_a_in_HSE06_MHz": -416, "VASP's_error_percent": {"HSE06": 1, "r²SCAN": -5, "PBEsol": 2}}, "with pure p spin": {"all_electron_a_in_HSE06_MHz": -145, "VASP's_error_percent": {"HSE06": 3, "r²SCAN": -15, "PBEsol": 8}}, "VASP's_error_in_b_in_HSE06_percent": -1}}, "¹⁴N": {"I": "1", "γ/2π_MHz/T": 3.078, "Q_barn": 0.02044, "natural_abundance_percent": 99.632, "tests_on_radicals": {"with s-like spin": {"all_electron_a_in_HSE06_MHz": 127, "VASP's_error_percent": {"HSE06": 2, "r²SCAN": 13, "PBEsol": 5}}, "with pure p spin": {"all_electron_a_in_HSE06_MHz": 26.2, "VASP's_error_percent": {"HSE06": 6, "r²SCAN": 67, "PBEsol": 22}}, "VASP's_error_in_b_in_HSE06_percent": 3}}}, "about_the_shells": "No symmetry was imposed on the runs. The approximate point group has those of the crystal's operations that keep the nearby atoms within 0.07 Å (0.2 Å in a flexible network, if its bonds match), and the main spins and their couplings within 15%, in HSE06 or on a mesh if one was run. Spins and tensors are averaged over it, since the supercell and its k-point often have less symmetry than the defect. Where they split like nuclei by more than that, the group found is too low. A shell is the nuclei of one element that lie about as far from the defect's middle and whose principal values match within about 5% of the largest, by symmetry or by chance. Its values are their mean, and its place, neighbours and axis are those of one of them. Only the defect's own atoms, those with the most spin and the most strongly coupled are given, and none that lies nearly as close to the defect's image in the next cell. The values are for one frozen structure, whose spin can be gathered on fewer atoms than ESR finds. A real centre that hops or tunnels between like distortions shows their average, and one on another of the host's sites may differ.", "approximate_point_group": "Cs", "shells": [{"nucleus": "⁵⁷Fe", "count": 1, "role": "the defect's own and the one with the most spin in HSE06", "place_Å": "0.00 0.00 0.00", "neighbours": "4 Si at 2.29 to 2.42 Å and 3 N at 2.37 to 2.45 Å", "spin_on_each_atom": {"HSE06": 2.431, "DD-PBE0": 2.427, "r²SCAN": 2.26, "PBEsol": 2.096}, "spin_in_its_sphere_in_HSE06": {"s": 0.048, "p": -0.008, "d": 2.31}, "isotropic_a_MHz": {"HSE06": 23.7, "DD-PBE0": 23.4, "r²SCAN": 39.8, "PBEsol": 39.7}, "core's_part_of_a_in_HSE06_MHz": -37.6, "axial_b_MHz": {"HSE06": 2.05, "DD-PBE0": 2.02, "r²SCAN": 1.15, "PBEsol": 0.86}, "principal_values_in_HSE06_MHz": [27.8, 21.7, 21.7], "axis_of_b_in_HSE06": "0.93 0.38 0.00"}, {"nucleus": "²⁹Si", "count": 2, "place_Å": "-1.81 0.56 -1.28", "from_the_nearest_atom_with_the_most_spin_Å": 2.29, "neighbours": "4 N at 1.79 to 1.89 Å and 1 Fe at 2.29 Å", "spin_on_each_atom": {"HSE06": -0.111, "DD-PBE0": -0.11, "r²SCAN": -0.087, "PBEsol": -0.061}, "spin_in_its_sphere_in_HSE06": {"s": -0.015, "p": -0.031, "d": -0.015}, "isotropic_a_MHz": {"HSE06": 67.4, "DD-PBE0": 66.8, "r²SCAN": 55.3, "PBEsol": 44.8}, "axial_b_MHz": {"HSE06": 2.59, "DD-PBE0": 2.58, "r²SCAN": 1.77, "PBEsol": 1.04}, "principal_values_in_HSE06_MHz": [72.6, 67.3, 62.3]}, {"nucleus": "²⁹Si", "count": 1, "place_Å": "-1.57 -1.84 0.00", "from_the_nearest_atom_with_the_most_spin_Å": 2.42, "neighbours": "4 N at 1.80 to 1.82 Å and 1 Fe at 2.42 Å", "spin_on_each_atom": {"HSE06": -0.071, "DD-PBE0": -0.071, "r²SCAN": -0.044, "PBEsol": -0.03}, "spin_in_its_sphere_in_HSE06": {"s": -0.012, "p": -0.02, "d": -0.01}, "isotropic_a_MHz": {"HSE06": 52.1, "DD-PBE0": 51.7, "r²SCAN": 35.9, "PBEsol": 30.8}, "axial_b_MHz": {"HSE06": 2.81, "DD-PBE0": 2.79, "r²SCAN": 1.47, "PBEsol": 0.67}, "principal_values_in_HSE06_MHz": [57.7, 49.5, 49.1], "axis_of_b_in_HSE06": "0.75 0.66 0.00"}, {"nucleus": "²⁹Si", "count": 2, "place_Å": "0.40 2.23 -2.91", "from_the_nearest_atom_with_the_most_spin_Å": 3.69, "neighbours": "4 N at 1.71 to 1.74 Å", "spin_on_each_atom": {"HSE06": -0.003, "DD-PBE0": -0.003, "r²SCAN": -0.001, "PBEsol": 0.002}, "spin_in_its_sphere_in_HSE06": {"s": -0.002, "p": -0.002}, "isotropic_a_MHz": {"HSE06": 9.59, "DD-PBE0": 9.54, "r²SCAN": 7.25, "PBEsol": 4.12}, "axial_b_MHz": {"HSE06": -0.39, "DD-PBE0": -0.39, "r²SCAN": -0.37, "PBEsol": -0.42}, "principal_values_in_HSE06_MHz": [10.3, 9.67, 8.82]}, {"nucleus": "¹⁴N", "count": 1, "place_Å": "-2.74 -0.47 0.00", "from_the_nearest_atom_with_the_most_spin_Å": 2.78, "neighbours": "4 Si at 1.80 to 1.89 Å", "spin_on_each_atom": {"HSE06": -0.086, "DD-PBE0": -0.085, "r²SCAN": -0.07, "PBEsol": -0.053}, "spin_in_its_sphere_in_HSE06": {"s": -0.005, "p": -0.056}, "isotropic_a_MHz": {"HSE06": -5.93, "DD-PBE0": -5.89, "r²SCAN": -7.44, "PBEsol": -3.85}, "core's_part_of_a_in_HSE06_MHz": 2.23, "axial_b_MHz": {"HSE06": -0.91, "DD-PBE0": -0.91, "r²SCAN": -0.58, "PBEsol": -0.39}, "principal_values_in_HSE06_MHz": [-7.74, -5.78, -4.26], "quadrupole_coupling_eQVzz/h_MHz": {"HSE06": -1.33, "DD-PBE0": -1.33, "r²SCAN": -1.23, "PBEsol": -1.17}, "η_in_HSE06": 0.95}, {"nucleus": "²⁹Si", "count": 1, "place_Å": "0.36 2.32 0.00", "from_the_nearest_atom_with_the_most_spin_Å": 2.35, "neighbours": "4 N at 1.71 to 1.79 Å and 1 Fe at 2.35 Å", "spin_on_each_atom": {"HSE06": -0.016, "DD-PBE0": -0.016, "r²SCAN": -0.015, "PBEsol": -0.013}, "spin_in_its_sphere_in_HSE06": {"s": -0.001, "p": -0.005, "d": -0.004}, "isotropic_a_MHz": {"HSE06": 5.21, "DD-PBE0": 5.17, "r²SCAN": 5.69, "PBEsol": 6.03}, "axial_b_MHz": {"HSE06": -0.41, "DD-PBE0": -0.42, "r²SCAN": -0.28, "PBEsol": -0.33}, "principal_values_in_HSE06_MHz": [5.87, 5.38, 4.38], "axis_of_b_in_HSE06": "0.03 1.00 0.00"}, {"nucleus": "¹⁴N", "count": 2, "place_Å": "-0.41 1.81 1.47", "from_the_nearest_atom_with_the_most_spin_Å": 2.37, "neighbours": "3 Si at 1.70 to 1.89 Å and 1 Fe at 2.37 Å", "spin_on_each_atom": {"HSE06": 0.005, "DD-PBE0": 0.005, "r²SCAN": 0.019, "PBEsol": 0.037}, "spin_in_its_sphere_in_HSE06": {"s": 0.001, "p": 0.009}, "isotropic_a_MHz": {"HSE06": 1.45, "DD-PBE0": 1.47, "r²SCAN": 3.57, "PBEsol": 5.97}, "core's_part_of_a_in_HSE06_MHz": -0.37, "axial_b_MHz": {"HSE06": 1.38, "DD-PBE0": 1.39, "r²SCAN": 1.49, "PBEsol": 1.68}, "principal_values_in_HSE06_MHz": [4.21, 0.45, -0.32], "axis_of_b_in_HSE06": "-0.34 0.80 0.49", "quadrupole_coupling_eQVzz/h_MHz": {"HSE06": -1.69, "DD-PBE0": -1.7, "r²SCAN": -1.66, "PBEsol": -1.51}, "η_in_HSE06": 0.33}, {"nucleus": "¹⁴N", "count": 1, "place_Å": "1.94 1.48 0.00", "from_the_nearest_atom_with_the_most_spin_Å": 2.45, "neighbours": "3 Si at 1.75 to 1.79 Å", "spin_on_each_atom": {"HSE06": 0.006, "DD-PBE0": 0.006, "r²SCAN": 0.007, "PBEsol": 0.006}, "spin_in_its_sphere_in_HSE06": {"s": 0.001, "p": 0.003}, "isotropic_a_MHz": {"HSE06": 2.05, "DD-PBE0": 2.06, "r²SCAN": 2.11, "PBEsol": 1.65}, "core's_part_of_a_in_HSE06_MHz": -0.12, "axial_b_MHz": {"HSE06": 0.58, "DD-PBE0": 0.57, "r²SCAN": 0.57, "PBEsol": 0.53}, "principal_values_in_HSE06_MHz": [3.2, 1.49, 1.46], "axis_of_b_in_HSE06": "0.80 0.60 0.00", "quadrupole_coupling_eQVzz/h_MHz": {"HSE06": -1.66, "DD-PBE0": -1.66, "r²SCAN": -1.62, "PBEsol": -1.49}, "η_in_HSE06": 0.06}], "agreement_between_methods": {"about": "Each is against HSE06. The overlap is 1 − Σ|s − s′|/Σ(|s| + |s′|) over all atoms, and is 1 where their spins are the same. The counts and the mean are over the shells above that have a principal value of 5 MHz or more in HSE06, and the mean is of the changes' sizes, in the principal value whose axis lies nearest to that of HSE06's largest. DD-PBE0 has nearly HSE06's share of exact exchange in this host, so their agreement is little test.", "DD-PBE0": {"overlap_of_the_atoms'_spins": 1.0, "shells_with_the_same_sign_of_a": "6 of 6", "same_strongest_shell": true, "mean_change_in_the_largest_principal_value_percent": 1}, "r²SCAN": {"overlap_of_the_atoms'_spins": 0.94, "shells_with_the_same_sign_of_a": "6 of 6", "same_strongest_shell": true, "mean_change_in_the_largest_principal_value_percent": 24}, "PBEsol": {"overlap_of_the_atoms'_spins": 0.88, "shells_with_the_same_sign_of_a": "6 of 6", "same_strongest_shell": true, "mean_change_in_the_largest_principal_value_percent": 39}}, "host_crystal": {"space_group": "P6_3/m", "primitive_cell_Å": ["0.0000 0.0000 -2.9061", "3.8027 -6.5865 0.0000", "-7.6055 0.0000 0.0000"], "supercell_matrix": [[0, 2, 1], [0, 1, -1], [-4, -1, 0]], "nearest_image_Å": 13.2}, "run_times": ["a rough start in PBEsol or PBEsol+U, an HSE06 relaxation, and the couplings in HSE06 and then in the three other methods, in VASP (169 atoms): 18,045 s on 16 vCPUs (AMD EPYC)."]}